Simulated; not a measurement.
{"title": "First ligand exchange, on α-cristobalite SiO₂(101) with 4.9 single silanols per nm²: HfBr₄ binds at O–H and loses Br as HBr", "sort": "first ligand exchange", "process": "Steps of this sort occur in a precursor's half-cycle of atomic layer deposition. These molecules and this surface are one of many combinations that were calculated for comparison, and need not be a working process.", "equation": "O–H* + HfBr₄ → O–HfBr₃* + HBr", "notation": "A star marks what is bound to the surface.", "surface": "α-cristobalite SiO₂(101) with 4.9 single silanols per nm²", "molecules": ["HfBr₄, hafnium tetrabromide", "HBr, hydrogen bromide"], "series": [{"series": "on several surfaces: HfBr₄ binds at X–H and loses Br as HBr", "what_changes": "the surface", "here": "α-cristobalite SiO₂(101) with 4.9 single silanols per nm²"}, {"series": "on α-cristobalite SiO₂(101) with 4.9 single silanols per nm²: MBr₄ binds at O–H and loses Br as HBr", "what_changes": "the central atom M", "here": "Hf"}, {"series": "on α-cristobalite SiO₂(101) with 4.9 single silanols per nm²: HfL₄ binds at O–H and loses L as HL", "what_changes": "the ligand L", "here": "Br"}], "method": {"slab": "The slab was cut from the bulk crystal, with two sheets of tetrahedra. Its lowest layers are held at the bulk's places, and their cut bonds are capped with H. Its top was annealed with the learned potential PET-MAD-S 1.6, and r²SCAN+rVV10 then chose among several forms. The cell has r²SCAN+rVV10's own lattice constants. For this record DFT relaxed all but the 40 held atoms of the slab's 112 (Si₃₂H₁₆O₆₄), in a periodic cell of 12.86 by 12.86 Å at 99° (1.63 nm²) that is 25 Å high.", "dft": "Plane-wave PAW DFT in our DFT code, with a cutoff of 540 eV (around which the plane waves fade out), the Γ point alone, Gaussian smearing of 0.01 eV and a dipole correction. Each gas is one molecule in a box, at the same cutoff. Structures were converged on r²SCAN+rVV10's own forces, to 0.03 eV/Å unless a doubt says otherwise, by our optimiser, in which a learned potential only chooses the next point. Each energy is then a single point with a search for lower electronic states, magnetic ones included. The values in HSE06-D3(BJ), rev-vdW-DF2, RPBE and ωB97M-V are such single points on r²SCAN+rVV10's structures, and not those methods' own minima or saddles. RPBE has no dispersion term, so can put a state that dispersion binds, as it does a large adsorbed molecule, far too high.", "search": "Paths were searched with the potential PET-MAD (PET-MAD-S 1.6, learned from r²SCAN without spin), with D3(BJ) added. From 16 choices of reacting atoms it relaxed 249 poses with the bonds half made, tried to climb from 33 of them to saddles, and drove the bonds from 20 other starts, and found 43 paths, repeats included. The choices were of these sorts: at an OH bonded to one Si, with that group's own hydrogen; at an OH bonded to one Si, with the proton of a neighbour, an OH bonded to one Si; at an OH bonded to one Si, with that group's own hydrogen, from a start that also touches an OH bonded to one Si. A second learned potential made 148 further searches for saddles and relaxed 200 poses of the adsorbed gas. The path that is given began as the second potential's proposal. 9 of the lowest paths were then tried in DFT. Each saddle has a negative curvature in DFT, and was followed down on both sides. A lower path, or another reaction altogether, may exist. Any barrier between the gas and the path's start wasn't searched for in DFT.", "zero_point_terms": "They are harmonic, from the vibrations of 11 atoms at and around the reacting bonds, with all the others held. Each is for r²SCAN+rVV10's own states, and needn't suit a method whose value is between others.", "warnings": "The optimiser's points go through the program's interface for dynamics, which can warn of a trajectory's energy whenever the search jumps to an unrelated structure. A real change of electronic state at a given structure shows against its single point, and is then listed as a doubt."}, "known_errors": ["This sort of step missed our check against measurements. Against 4 measured apparent activation energies, of silanes with silica's OH and of water with Al–CH₃, with zero-point terms added, r²SCAN+rVV10 was off by 0.27 eV on average (31% of their mean size), and too low in 2. On the same structures the error was 0.26 eV (30%) in HSE06-D3(BJ), 0.28 eV (33%) in rev-vdW-DF2, 0.48 eV (56%) in RPBE. Of 5 differences over 0.3 eV between those cases, r²SCAN+rVV10 had the right sign in 3, and was off by 0.45 eV (55%) on average. One reference was measured in supercritical CO₂, and one is our slope through two measured rates. No barrier of a metal precursor, or on a nitride, was checked. As a rough test of energies, one molecule's ligand exchanges in r²SCAN+rVV10 released this share of a whole cycle's measured heat, which includes the film's condensation: 72% for Al₂O₃.", "In 97 random steps of this kind, searched with one potential, a second search with twice the tries found a path more than 0.1 eV lower, or one with no barrier, in 16, where barriers averaged 0.9 eV. Three slower ones hadn't ended, and neither search can find a mechanism that wasn't among its routes.", "On our structures, mostly of non-metals, VASP's single points repeated 133 of r²SCAN+rVV10's barriers to 0.008 eV on average (1% of their mean size), and 159 reaction energies to 0.012 eV (1%). A finer k-mesh moved such values by under 0.01 eV on average (under 1%), and by 0.17 eV at most.", "Energies are electronic ones, extrapolated to no smearing, with no zero-point, thermal or entropy terms and no spin–orbit coupling. They hold for this slab and coverage, and the slab's size wasn't varied for this case."], "doubts": ["Some of these results are doubtful; see the notes after them."], "reacting_bonds": {"site_and_mechanism": "at an OH bonded to one Si, with the proton of a neighbour, an OH bonded to one Si", "bonds_to_form": ["H109–Br115", "Hf113–O98"], "bonds_to_break": ["O105–H109"], "pairs_that_the_search_drew_together": ["H102–O105"], "bonds_free_to_break_or_stay": ["Hf113–Br115", "O98–H102"]}, "outcome": "Two saddles were found on the path.", "values": [{"quantity": "barrier", "definition": "The energy of saddle 1 less that of the adsorbed complex. It's the path's largest rise from a minimum to a later saddle. The path itself starts 0.21 eV above the latter, and no barrier between those two was calculated.", "eV": {"r²SCAN+rVV10": 0.71, "HSE06-D3(BJ)": 0.67, "rev-vdW-DF2": 0.59, "RPBE": 0.5, "ωB97M-V": 0.8}, "agreement": "The slab's 4 methods with dispersion span 0.21 eV, or 30% of r²SCAN+rVV10's value.", "zero_point_term_to_add_eV": {"r²SCAN+rVV10": -0.08}}, {"quantity": "saddle's energy from the gas", "definition": "The energy of saddle 1 less that of the reactants apart. It's negative where the saddle lies below the gas's level.", "eV": {"r²SCAN+rVV10": -0.4, "HSE06-D3(BJ)": -0.55, "rev-vdW-DF2": -0.24, "RPBE": 0.87, "ωB97M-V": -0.4}, "agreement": "The slab's 4 methods with dispersion agree on the sign, and span 0.31 eV, or 78% of r²SCAN+rVV10's value. RPBE, without dispersion, has the opposite sign to r²SCAN+rVV10.", "zero_point_term_to_add_eV": {"r²SCAN+rVV10": -0.06}}, {"quantity": "reverse barrier, out of an earlier well", "definition": "The energy of saddle 1 less that of intermediate 1. It's the largest such rise on the way back from the path's end. In RPBE, another of the path's saddles or minima gives a larger value, which is the one given. Intermediate 1 comes before the step's own change is complete, and from the path's end back to it the largest rise is only 0.32 eV in r²SCAN+rVV10.", "eV": {"r²SCAN+rVV10": 0.63, "HSE06-D3(BJ)": 0.68, "rev-vdW-DF2": 0.56, "RPBE": 0.68, "ωB97M-V": 0.65}, "agreement": "The slab's 4 methods with dispersion span 0.12 eV, or 19% of r²SCAN+rVV10's value.", "zero_point_term_to_add_eV": {"r²SCAN+rVV10": -0.05}}, {"quantity": "largest rise", "definition": "Each method's own largest rise from one state to a later one, between the reactants and the products, among the states that it calculated. In r²SCAN+rVV10 it's from the adsorbed complex to saddle 1.", "eV": {"r²SCAN+rVV10": 0.71, "HSE06-D3(BJ)": 0.67, "rev-vdW-DF2": 0.59, "RPBE": 0.87, "ωB97M-V": 0.8}, "agreement": "The slab's 4 methods with dispersion span 0.21 eV, or 30% of r²SCAN+rVV10's value.", "zero_point_term_to_add_eV": {"r²SCAN+rVV10": -0.08}}, {"quantity": "adsorption energy", "definition": "The energy of the adsorbed complex less that of the reactants apart. It's negative where the gas binds, before it reacts. Only places near the reacting sites were searched.", "eV": {"r²SCAN+rVV10": -1.11, "HSE06-D3(BJ)": -1.22, "rev-vdW-DF2": -0.83, "RPBE": 0.37, "ωB97M-V": -1.19}, "agreement": "The slab's 4 methods with dispersion agree on the sign, and span 0.39 eV, or 35% of r²SCAN+rVV10's value. RPBE, without dispersion, has the opposite sign to r²SCAN+rVV10.", "zero_point_term_to_add_eV": {"r²SCAN+rVV10": 0.03}}, {"quantity": "reaction energy", "definition": "The energy of the products apart less that of the reactants apart. It's negative where the step releases energy. The surface after was relaxed from this path's end, and may not be in its lowest form.", "eV": {"r²SCAN+rVV10": -0.53, "HSE06-D3(BJ)": -0.68, "rev-vdW-DF2": -0.41, "RPBE": 0.2, "ωB97M-V": -0.65}, "agreement": "The slab's 4 methods with dispersion agree on the sign, and span 0.27 eV, or 51% of r²SCAN+rVV10's value. RPBE, without dispersion, has the opposite sign to r²SCAN+rVV10.", "zero_point_term_to_add_eV": {"r²SCAN+rVV10": -0.14}}, {"quantity": "reaction energy to the lowest product found", "definition": "The same equation's energy, to the lowest product of a separate search over sites and conformers, which a learned potential proposed and DFT relaxed. No path to that product was calculated. This case's series take this value. Its route or site, before it relaxed: at an OH bonded to one Si, with the proton of a neighbour, an OH bonded to one Si. In it O98 is bonded to Si74 and Hf113; H102 is bonded to O105; O105 is bonded to H102, Si81 and Hf113; Hf113 is bonded to O98, O105, Br115, Br116 and Br117. It's the lower of the two in r²SCAN+rVV10, but in RPBE the product of the plain reaction energy lies lower.", "eV": {"r²SCAN+rVV10": -0.63, "HSE06-D3(BJ)": -0.74, "rev-vdW-DF2": -0.49, "RPBE": 0.23, "ωB97M-V": -0.75}, "agreement": "The slab's 4 methods with dispersion agree on the sign, and span 0.26 eV, or 41% of r²SCAN+rVV10's value. RPBE, without dispersion, has the opposite sign to r²SCAN+rVV10."}, {"quantity": "reaction energy before anything leaves", "definition": "The energy of the path's end less that of the reactants apart.", "eV": {"r²SCAN+rVV10": -0.8, "HSE06-D3(BJ)": -0.97, "rev-vdW-DF2": -0.64, "RPBE": 0.19, "ωB97M-V": -0.89}, "agreement": "The slab's 4 methods with dispersion agree on the sign, and span 0.33 eV, or 41% of r²SCAN+rVV10's value. RPBE, without dispersion, has the opposite sign to r²SCAN+rVV10.", "zero_point_term_to_add_eV": {"r²SCAN+rVV10": -0.11}}, {"quantity": "desorption energy of what leaves", "definition": "The energy of the products apart less that of the path's end. It includes the surface's relaxation afterwards, and no barrier to it was searched for.", "eV": {"r²SCAN+rVV10": 0.26, "HSE06-D3(BJ)": 0.29, "rev-vdW-DF2": 0.24, "RPBE": 0.01, "ωB97M-V": 0.24}, "agreement": "The slab's 4 methods with dispersion agree on the sign, and span 0.05 eV, or 19% of r²SCAN+rVV10's value.", "zero_point_term_to_add_eV": {"r²SCAN+rVV10": -0.03}}], "rate_constants": {"about": "log₁₀ of rates in s⁻¹ over one saddle at one site, by harmonic transition-state theory. Each takes its method's energies, and r²SCAN+rVV10's quantum vibrations of the atoms that the zero-point terms cover, with those under 50 cm⁻¹ raised to that. The spread is that of the methods with dispersion. It isn't the whole error, since tunnelling, other paths, anharmonic motion and the other atoms' entropy are left out. None is given where a barrier is too low for the theory, or from a molecule that the method binds by under 3kT. They haven't been checked against measurements, and aren't rates of growth or etching.", "tables": [{"of": "From the gas over saddle 1. It's for a free site and an ideal gas at 1 Torr, and holds while adsorbed molecules mostly desorb again. None is given where they would mostly fill the site.", "rates": [{"celsius": 100, "log10_per_second": {"r²SCAN+rVV10": null, "HSE06-D3(BJ)": null, "rev-vdW-DF2": 2.8, "RPBE": -12.2, "ωB97M-V": null}}, {"celsius": 200, "log10_per_second": {"r²SCAN+rVV10": 3.7, "HSE06-D3(BJ)": null, "rev-vdW-DF2": 2.1, "RPBE": -9.8, "ωB97M-V": 3.8}}, {"celsius": 300, "log10_per_second": {"r²SCAN+rVV10": 3.0, "HSE06-D3(BJ)": null, "rev-vdW-DF2": 1.6, "RPBE": -8.2, "ωB97M-V": 3.0}}, {"celsius": 400, "log10_per_second": {"r²SCAN+rVV10": 2.5, "HSE06-D3(BJ)": 3.6, "rev-vdW-DF2": 1.3, "RPBE": -7.0, "ωB97M-V": 2.5}, "spread_in_decades": 2.3}]}, {"of": "From the adsorbed complex over saddle 1. The molecule can desorb instead, so this doesn't rank gases by how readily they react.", "rates": [{"celsius": 100, "log10_per_second": {"r²SCAN+rVV10": 4.2, "HSE06-D3(BJ)": 4.8, "rev-vdW-DF2": 5.8, "RPBE": null, "ωB97M-V": 3.1}, "spread_in_decades": 2.7}, {"celsius": 200, "log10_per_second": {"r²SCAN+rVV10": 6.0, "HSE06-D3(BJ)": 6.4, "rev-vdW-DF2": 7.2, "RPBE": null, "ωB97M-V": 5.1}, "spread_in_decades": 2.1}, {"celsius": 300, "log10_per_second": {"r²SCAN+rVV10": 7.2, "HSE06-D3(BJ)": 7.5, "rev-vdW-DF2": 8.2, "RPBE": null, "ωB97M-V": 6.4}, "spread_in_decades": 1.8}, {"celsius": 400, "log10_per_second": {"r²SCAN+rVV10": 8.0, "HSE06-D3(BJ)": 8.3, "rev-vdW-DF2": 8.9, "RPBE": null, "ωB97M-V": 7.3}, "spread_in_decades": 1.6}]}, {"of": "Backwards from intermediate 1 over saddle 1. In RPBE another saddle or minimum gives a larger rise, so there the step is probably slower.", "rates": [{"celsius": 100, "log10_per_second": {"r²SCAN+rVV10": 4.6, "HSE06-D3(BJ)": 3.9, "rev-vdW-DF2": 5.6, "RPBE": null, "ωB97M-V": 4.4}, "spread_in_decades": 1.7}, {"celsius": 200, "log10_per_second": {"r²SCAN+rVV10": 6.3, "HSE06-D3(BJ)": 5.8, "rev-vdW-DF2": 7.0, "RPBE": null, "ωB97M-V": 6.1}, "spread_in_decades": 1.2}, {"celsius": 300, "log10_per_second": {"r²SCAN+rVV10": 7.4, "HSE06-D3(BJ)": 6.9, "rev-vdW-DF2": 8.0, "RPBE": null, "ωB97M-V": 7.2}, "spread_in_decades": 1.1}, {"celsius": 400, "log10_per_second": {"r²SCAN+rVV10": 8.1, "HSE06-D3(BJ)": 7.8, "rev-vdW-DF2": 8.7, "RPBE": null, "ωB97M-V": 8.0}, "spread_in_decades": 0.9}]}]}, "notes": ["Where two minima follow each other on the path, the saddle between them wasn't located. They can differ in conformation or in bonding.", "DFT's first path began with a bond already parted or formed, and the way there raised its top to -0.40 eV from the reactants apart in r²SCAN+rVV10. It then tried the proposed paths that start whole and whose saddles lay below that. That gave no path, so this record gives the first."], "states": {"about": "All of these are r²SCAN+rVV10's, unless a key names another method. An atom's number is its place in the cell, and a bonded neighbour is any atom within about 1.3 times the sum of the covalent radii, which at a saddle can be a mere contact. Energies count from the surface before the step, with any arriving gas far away. An imaginary wavenumber is from DFT's curvature along a direction that the optimiser's model gave, so its size is a lower limit. Stiff vibrations are the harmonic ones above 1300 cm⁻¹, of the atoms around the reacting bonds alone. A slab's gap and edges are those of the whole thin slab at its k-points, surface states and underside included, so they aren't the material's own. Where a molecule has no bound empty level, its LUMO is a state of its box. The dipole is the whole cell's, and is positive where its positive end is on top.", "in_order": [{"state": "the surface before the step", "is": "a minimum", "lengths_Å": {"O105–H109": 0.96, "H102–O105": 2.3, "O98–H102": 0.97}, "stiff_vibrations_per_cm": [3731, 3804], "bonded_neighbours_Å": {"O98": "H102 0.97, Si74 1.63", "H102": "O98 0.97", "O105": "H109 0.96, Si81 1.63", "H109": "O105 0.96"}, "bader_charges_e": {"O98": -1.46, "H102": 0.62, "O105": -1.45, "H109": 0.62}, "gap_eV": {"r²SCAN+rVV10": 6.72, "HSE06-D3(BJ)": 7.77}, "band_edges_from_the_vacuum_eV": {"r²SCAN+rVV10": {"highest_filled": -8.31, "lowest_empty": -1.59}, "HSE06-D3(BJ)": {"highest_filled": -9.17, "lowest_empty": -1.4}}, "dipole_e_Å": -0.08}, {"state": "the arriving gas", "is": "a molecule of HfBr₄", "lengths_Å": {"Hf113–Br115": 2.45}, "bonded_neighbours_Å": {"Hf113": "Br115 2.45, Br116 2.45, Br117 2.45, Br114 2.45", "Br115": "Hf113 2.45"}, "bader_charges_e": {"Hf113": 2.22, "Br115": -0.56}, "homo_lumo_gap_eV": {"r²SCAN+rVV10": 5.02, "HSE06-D3(BJ)": 5.81}}, {"state": "the adsorbed complex", "is": "a minimum off the path, the lowest that was found with the gas whole, which may lie at another site", "energy_eV": -1.11, "lengths_Å": {"Hf113–Br115": 2.59, "Hf113–O105": 2.26, "Hf113–O98": 2.48}, "stiff_vibrations_per_cm": [3372, 3626], "bonded_neighbours_Å": {"O98": "H102 0.97, Si74 1.67, Hf113 2.48", "O105": "H109 0.99, Si81 1.69, Hf113 2.26", "Hf113": "O105 2.26, O98 2.48, Br114 2.46, Br116 2.52, Br117 2.57, Br115 2.59", "Br115": "Hf113 2.59"}, "bader_charges_e": {"O98": -1.47, "O105": -1.47, "Hf113": 2.39, "Br115": -0.62, "sum over the atoms from the gas": 0.03}, "gap_eV": {"r²SCAN+rVV10": 4.12, "HSE06-D3(BJ)": 4.94}, "dipole_e_Å": -0.7, "other_bonds_since_the_reactants": "O105–Hf113 formed"}, {"state": "the path's start", "is": "a minimum", "energy_eV": -0.89, "lengths_Å": {"H109–Br115": 6.2, "Hf113–O98": 2.35, "O105–H109": 0.97, "H102–O105": 2.0, "Hf113–Br115": 2.47, "O98–H102": 0.99}}, {"state": "saddle 1", "is": "a saddle", "energy_eV": -0.4, "lengths_Å": {"H109–Br115": 4.29, "Hf113–O98": 2.07, "O105–H109": 0.98, "H102–O105": 1.14, "Hf113–Br115": 2.48, "O98–H102": 1.36}, "angles_deg": {"O105–H109–Br115": 90, "Hf113–Br115–H109": 69, "Br115–Hf113–O98": 117, "H102–O98–Hf113": 110}, "imaginary_wavenumber_per_cm": 420, "stiff_vibrations_per_cm": [1346, 1599, 3463], "bonded_neighbours_Å": {"O98": "Si74 1.66, Hf113 2.07", "H102": "O105 1.14", "O105": "H109 0.98, H102 1.14, Si81 1.73", "H109": "O105 0.98", "Hf113": "O98 2.07, Br115 2.48, Br117 2.51, Br116 2.55, Br114 2.61", "Br115": "Hf113 2.48"}, "bader_charges_e": {"O98": -1.5, "H102": 0.66, "O105": -1.39, "H109": 0.66, "Hf113": 2.37, "Br115": -0.58}, "gap_eV": {"r²SCAN+rVV10": 4.19, "HSE06-D3(BJ)": 4.99}, "dipole_e_Å": -0.65}, {"state": "intermediate 1", "is": "a minimum", "energy_eV": -1.03, "lengths_Å": {"H109–Br115": 3.19, "Hf113–O98": 1.91, "O105–H109": 0.99, "H102–O105": 1.05, "Hf113–Br115": 2.55, "O98–H102": 3.27}, "stiff_vibrations_per_cm": [1544, 2252, 3413], "bonded_neighbours_Å": {"O98": "Si74 1.62, Hf113 1.91", "H102": "O105 1.05", "O105": "H109 0.99, H102 1.05, Si81 1.73", "H109": "O105 0.99", "Hf113": "O98 1.91, Br117 2.51, Br116 2.53, Br115 2.55, Br114 2.75", "Br115": "Hf113 2.55"}, "bader_charges_e": {"O98": -1.47, "H102": 0.61, "O105": -1.39, "H109": 0.68, "Hf113": 2.4, "Br115": -0.64}, "gap_eV": {"r²SCAN+rVV10": 4.31, "HSE06-D3(BJ)": 5.11}, "dipole_e_Å": -0.52}, {"state": "intermediate 2", "is": "a minimum", "energy_eV": -1.01, "lengths_Å": {"H109–Br115": 3.08, "Hf113–O98": 1.91, "O105–H109": 0.98, "H102–O105": 1.06, "Hf113–Br115": 2.57, "O98–H102": 3.26}}, {"state": "saddle 2", "is": "a saddle", "energy_eV": -0.48, "lengths_Å": {"H109–Br115": 1.46, "Hf113–O98": 1.9, "O105–H109": 1.7, "H102–O105": 0.97, "Hf113–Br115": 3.92, "O98–H102": 3.69}, "angles_deg": {"O105–H109–Br115": 163, "Hf113–Br115–H109": 80, "Br115–Hf113–O98": 83, "H102–O98–Hf113": 78}, "imaginary_wavenumber_per_cm": 28, "stiff_vibrations_per_cm": [2103, 3717], "bonded_neighbours_Å": {"O98": "Si74 1.63, Hf113 1.90", "H102": "O105 0.97", "O105": "H102 0.97, Si81 1.64", "H109": "Br115 1.46", "Hf113": "O98 1.90, Br116 2.45, Br117 2.48, Br114 2.50", "Br115": "H109 1.46"}, "bader_charges_e": {"O98": -1.46, "H102": 0.61, "O105": -1.42, "H109": 0.29, "Hf113": 2.39, "Br115": -0.29}, "gap_eV": {"r²SCAN+rVV10": 4.61, "HSE06-D3(BJ)": 5.46}, "dipole_e_Å": 0.0}, {"state": "intermediate 3", "is": "a minimum", "energy_eV": -0.78, "lengths_Å": {"H109–Br115": 1.45, "Hf113–O98": 1.9, "O105–H109": 1.85, "H102–O105": 0.97, "Hf113–Br115": 5.82, "O98–H102": 3.74}, "other_bonds_since_the_reactants": "O106–Hf113 formed"}, {"state": "the path's end", "is": "a minimum", "energy_eV": -0.8, "lengths_Å": {"H109–Br115": 1.44, "Hf113–O98": 1.91, "O105–H109": 3.15, "H102–O105": 0.97, "Hf113–Br115": 5.09, "O98–H102": 4.19}, "stiff_vibrations_per_cm": [2402, 3706], "bonded_neighbours_Å": {"O98": "Si74 1.63, Hf113 1.91", "H102": "O105 0.97", "O105": "H102 0.97, Si81 1.62", "H109": "Br115 1.44", "Hf113": "O98 1.91, O106 2.38, Br117 2.50, Br116 2.50, Br114 2.55", "Br115": "H109 1.44"}, "bader_charges_e": {"O98": -1.47, "H102": 0.63, "O105": -1.48, "H109": 0.18, "Hf113": 2.46, "Br115": -0.18}, "gap_eV": {"r²SCAN+rVV10": 4.51, "HSE06-D3(BJ)": 5.36}, "dipole_e_Å": -0.33, "other_bonds_since_the_reactants": "O106–Hf113 formed"}, {"state": "the surface after the step", "is": "a minimum", "lengths_Å": {"Hf113–O98": 1.91, "H102–O105": 0.96, "O98–H102": 3.89}, "stiff_vibrations_per_cm": [3782], "bonded_neighbours_Å": {"O98": "Si74 1.63, Hf113 1.91", "H102": "O105 0.96", "O105": "H102 0.96, Si81 1.62", "Hf113": "O98 1.91, O106 2.40, Br116 2.47, Br117 2.50, Br114 2.57"}, "bader_charges_e": {"O98": -1.47, "H102": 0.62, "O105": -1.46, "Hf113": 2.44}, "gap_eV": {"r²SCAN+rVV10": 4.55, "HSE06-D3(BJ)": 5.4}, "band_edges_from_the_vacuum_eV": {"r²SCAN+rVV10": {"highest_filled": -7.65, "lowest_empty": -3.1}, "HSE06-D3(BJ)": {"highest_filled": -8.16, "lowest_empty": -2.77}}, "dipole_e_Å": -0.29, "other_bonds_since_the_reactants": "O106–Hf113 formed"}, {"state": "the leaving gas", "is": "a molecule of HBr", "lengths_Å": {"H109–Br115": 1.42}, "stiff_vibrations_per_cm": [2636], "bonded_neighbours_Å": {"H109": "Br115 1.42", "Br115": "H109 1.42"}, "bader_charges_e": {"H109": 0.13, "Br115": -0.13}, "homo_lumo_gap_eV": {"r²SCAN+rVV10": 6.8, "HSE06-D3(BJ)": 7.32}}]}, "structures": {"about": "Positions in Å of the reacting groups and the atoms that hold them, with the vacuum along +z. The slab is periodic in its plane, so two bonded atoms may be printed a cell apart. The minima and saddles are r²SCAN+rVV10's.", "the path's start": "Si74 1.21 10.66 12.40; Si81 4.99 12.27 12.70; O98 1.60 11.23 13.92; H102 2.57 11.41 13.99; O105 4.57 11.46 14.05; O106 0.98 14.87 14.22; H109 4.92 10.58 14.20; Hf113 1.02 10.96 16.18; Br114 2.63 12.87 16.44; Br115 0.54 10.69 18.59; Br116 1.88 8.67 15.78; Br117 -1.30 11.52 15.47", "saddle 1": "Si74 1.34 10.60 12.41; Si81 5.01 12.25 12.61; O98 1.88 11.11 13.89; H102 3.23 11.27 13.93; O105 4.37 11.30 13.90; O106 0.91 14.89 14.24; H109 4.70 10.38 13.97; Hf113 1.12 11.14 15.81; Br114 2.77 13.13 16.17; Br115 2.36 9.84 17.53; Br116 -0.35 9.14 15.22; Br117 -0.86 12.57 16.39", "saddle 2": "Si74 1.23 10.56 12.39; Si81 5.15 12.29 12.79; O98 1.23 11.22 13.89; H102 4.58 12.34 14.95; O105 4.92 11.70 14.31; O106 1.23 14.66 14.23; H109 4.62 10.33 15.27; Hf113 0.92 11.68 15.70; Br114 2.80 12.97 16.74; Br115 4.08 9.42 16.28; Br116 0.43 9.59 16.88; Br117 -1.18 12.90 16.19", "the path's end": "Si74 1.22 10.62 12.29; Si81 5.08 12.19 12.76; O98 1.35 11.50 13.65; H102 5.34 11.58 14.95; O105 4.85 11.37 14.14; O106 1.35 14.55 14.20; H109 4.52 10.68 17.19; Hf113 1.56 12.45 15.30; Br114 3.49 13.84 16.23; Br115 5.95 10.73 17.21; Br116 2.11 10.44 16.69; Br117 -0.69 12.92 16.26"}, "notes_on_the_results": {"doubts": ["Another proposed path, which might be lower, came to nothing in DFT. It reacted in another way first."]}, "run_times": ["search for the step's paths with the learned potential PET-MAD and D3(BJ) (117 atoms): 4,293 s on 16 vCPUs (AMD EPYC).", "first guesses at the step's saddles with the learned potential PET-MAD and D3(BJ) (117 atoms): 274 s on 16 vCPUs (AMD EPYC).", "searches for saddles and their ends with a learned potential, and not DFT, 3 runs (117 atoms): 22 to 129 s each on one shared H100.", "turning groups about their bonds, with no energies: 2 s on 4 vCPUs (AMD EPYC).", "relaxations with a learned potential, and not DFT, 2 runs (115 to 117 atoms): 24 to 66 s each on one shared H100.", "checks of the proposed structures with the learned potential PET-MAD and D3(BJ), 2 runs (117 atoms): 22 to 2,283 s each on 8 vCPUs (AMD EPYC, Intel Xeon).", "r²SCAN+rVV10 relaxation in our DFT code, with the learned potential PET-MAD choosing the steps, 11 runs (112 to 117 atoms): 32 to 137 s each on 16 vCPUs (AMD EPYC, Intel Xeon).", "r²SCAN+rVV10 single point in our DFT code, with a search for lower electronic states, 18 runs (112 to 117 atoms): 43 to 175 s each on 16 vCPUs (AMD EPYC, Intel Xeon).", "r²SCAN+rVV10 relaxation of a molecule in our DFT code, with the learned potential PET-MAD choosing the steps, 3 runs (2 to 5 atoms): 17 to 29 s each on 8 vCPUs (AMD EPYC, Intel Xeon).", "r²SCAN+rVV10 single point of a molecule in our DFT code, with a search for lower electronic states, 3 runs (2 to 5 atoms): 21 to 39 s each on 8 vCPUs (AMD EPYC, Intel Xeon).", "r²SCAN+rVV10 search for saddles and their ends in our DFT code, with the learned potential PET-MAD choosing the steps, 4 runs (117 atoms): 903 to 4,607 s each on 16 vCPUs (AMD EPYC, Intel Xeon).", "search for the lowest product with the learned potential PET-MAD and D3(BJ) (117 atoms): 218 s on 16 vCPUs (Intel Xeon).", "rev-vdW-DF2 single point in our DFT code, with a search for lower electronic states, 4 runs (112 to 117 atoms): 30 to 62 s each on 16 vCPUs (AMD EPYC, Intel Xeon).", "RPBE single point in our DFT code, with a search for lower electronic states, 4 runs (112 to 117 atoms): 18 to 54 s each on 16 vCPUs (AMD EPYC).", "HSE06-D3(BJ) single point in our DFT code, with a search for lower electronic states, 4 runs (112 to 117 atoms): 14 to 24 s each on one H200.", "ωB97M-V single point in our DFT code, with a search for lower electronic states, 4 runs (112 to 117 atoms): 26 to 40 s each on one H200.", "rev-vdW-DF2 single point of a molecule in our DFT code, with a search for lower electronic states, 3 runs (2 to 5 atoms): 16 to 31 s each on 8 vCPUs (AMD EPYC, Intel Xeon).", "RPBE single point of a molecule in our DFT code, with a search for lower electronic states, 3 runs (2 to 5 atoms): 10 to 20 s each on 8 vCPUs (AMD EPYC, Intel Xeon).", "HSE06-D3(BJ) single point of a molecule in our DFT code, with a search for lower electronic states (5 atoms): 8 s on one H200.", "ωB97M-V single point of a molecule in our DFT code, with a search for lower electronic states (5 atoms): 16 s on one H200.", "HSE06-D3(BJ) single point of a molecule in our DFT code, with a search for lower electronic states, 2 runs (2 atoms): 22 to 24 s each on 8 vCPUs (Intel Xeon).", "ωB97M-V single point of a molecule in our DFT code, with a search for lower electronic states, 2 runs (2 atoms): 45 to 59 s each on 8 vCPUs (AMD EPYC, Intel Xeon).", "rev-vdW-DF2 single points on 5 structures in our DFT code, with a search for lower electronic states (117 atoms): 235 s on 16 vCPUs (AMD EPYC).", "RPBE single points on 5 structures in our DFT code, with a search for lower electronic states (117 atoms): 200 s on 16 vCPUs (AMD EPYC).", "HSE06-D3(BJ) single points on 5 structures in our DFT code, with a search for lower electronic states (117 atoms): 68 s on one H200.", "ωB97M-V single points on 5 structures in our DFT code, with a search for lower electronic states (117 atoms): 228 s on one H200.", "r²SCAN+rVV10 force constants by finite differences in our DFT code, 8 runs (112 to 117 atoms): 316 to 1,535 s each on 16 vCPUs (AMD EPYC, Intel Xeon).", "r²SCAN+rVV10 force constants by finite differences in our DFT code, 3 runs (2 to 5 atoms): 36 to 154 s each on 8 vCPUs (AMD EPYC, Intel Xeon)."]}